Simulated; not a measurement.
{"formula": "Hf2PdSb3", "space_group": "P-4m2", "property": "dilute substitutional solute", "of": {"solute": "Mn"}, "method": {"name": "r²SCAN supercell, relaxed in a fixed cell and corrected for its strain", "program": "dft", "known_error": "In pure non-magnetic metals, plain r²SCAN missed 22 measured heats of solution by 0.13 eV on average and up to 0.5, 32 changes of volume by 0.6 Å³ and up to 3.8, with transition metals' the worst, and 18 bindings with a vacancy by 0.07 eV and up to 0.2, and all three heats at saturation were 0.3 to 0.7 eV too high; no compound was checked."}, "notes": ["One atom of Mn took the place of one of Pd or Hf or Sb in a supercell of 48 atoms that repeats every 11.1 Å, and the atoms were relaxed in the fixed cell. Each of four unlike sites was calculated.", "An element's sites are numbered in the order in which the structure lists them.", "The values leave out spin–orbit coupling."], "structure": {"cell": {"a": 3.934, "c": 8.568}, "sites": [["Hf", "2g", 0, 0.5, 0.2622], ["Pd", "1a", 0, 0, 0], ["Sb", "1b", 0.5, 0.5, 0], ["Sb", "2g", 0, 0.5, 0.6209]], "relaxed_in": "r²SCAN", "starting_structure": "a calculated one from the Materials Project"}, "values": {"replaces": "Pd", "heat_of_solution_from_its_element_eV": -0.17, "chemical_potential_of_the_replaced_atom_for_that_heat_from_its_element_eV": -1.09, "heat_of_solution_at_saturation_eV": 0.17, "change_of_volume_Å3_per_solute_atom": 2.5, "solute_moment_μB": 4.1}, "ground_state": {"method": "r²SCAN", "program": "dft", "energy_above_hull_meV_per_atom": 91, "magnetic_order": "none"}, "notes_on_the_results": {"notes": ["Its heat of solution on Pd is −0.17 eV, counted from antiferromagnetic δ-Mn (space group Im-3m, lower in r²SCAN than its usual form), so dissolving it gives off heat. By these energies the host lies above a mixture of other phases, and so can't grow in equilibrium. The conditions that those would set stand in for its growth, with a chemical potential, counted from the element at 0 K, of −1.09 eV for Pd. The heat would be 0.50 eV on Hf, 1.24 eV on Sb1 and 2.08 eV on Sb2. At saturation the heat on Pd is 0.17 eV, with chemical potentials, counted from the elements at 0 K, of −0.34 eV for Mn and −1.09 eV for Pd, in equilibrium with solid HfSb from the Materials Project, solid Hf₅Sb₉ from the Materials Project, solid Hf₃Pd₄Sb₄ from OQMD and solid HfMnSb₂ from our own calculations. That heat depends on how stable solid Hf₃Pd₄Sb₄ and solid HfMnSb₂ really are, for which only a predicted structure was used. The higher the heat at saturation, the less dissolves. The host lies 91 meV per atom above its competing phases of other formulas, and is taken as level with them for the chemical potentials, which is a convention: setting them by the host and some of those phases could move a heat by many times that much.", "With the Mn on Pd, relaxing moves the nearest atoms: 4 Sb by 0.01 Å outwards; 4 Hf by 0.04 Å outwards. The Mn stays on the site, and as nearest neighbours has 4 Sb at 2.80 Å and 4 Hf at 3.02 Å. By the cell's stress and the host's bulk modulus, each atom of Mn would swell the crystal by 2.5 Å³, or 11% of a mean atom's volume. The Mn has a moment of 4.07 μB. A real solute's may fluctuate or be screened, which this calculation can't show, and its size and heat depend on it. The cell has a net moment of 4.53 μB, along the solute's.", "On Hf the Mn would change the volume by −3.6 Å³, has a moment of 4.02 μB, and has 7 Sb at 2.88 to 3.11 Å and 2 Pd at 2.98 Å. On Sb1 it would change the volume by −3.3 Å³, has a moment of 3.99 μB, and has 4 Pd at 2.62 Å and 4 Hf at 3.11 Å. On Sb2 it would change the volume by −0.5 Å³, has a moment of 4.37 μB, and has 5 Hf at 3.06 to 3.10 Å and 4 Sb at 3.22 Å.", "No site between the atoms was calculated. Each cell was relaxed again after the Mn had been pushed 0.3 Å off its place, so that no symmetry could hold it. That gained no more than 0.02 eV. A lower form may still have been missed. Zero-point motion and the entropy of vibrations are left out."]}, "run_times": {"this_property": ["Choice of a supercell: 2 s on 16 vCPUs (AMD EPYC).", "r²SCAN single point, 3 runs (6 atoms, 1,024 k-points): 17 to 20 s each on 4 vCPUs (AMD EPYC), summing to 55 s.", "r²SCAN single point, 8 runs (48 atoms, spin-polarised): from 35 s (16 k-points) to 4.7 min (128 k-points) on 16 vCPUs, summing to 18 min.", "r²SCAN relaxation in a fixed cell, 16 runs (48 atoms, 16 k-points): from 19 s (4 steps) to 8.9 min (spin-polarised, 5 steps) on 16 vCPUs, summing to 40 min.", "Together these used 15 vCPU-hours.", "Its runs, timed or not, include those on the perfect crystal, but not any shared ones behind its elements' energies and its competing phases."]}}